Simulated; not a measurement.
{"formula": "Ac3CrN5", "space_group": "I4/mcm", "property": "spin–orbit splittings at the band edges", "method": {"name": "r²SCAN with spin–orbit coupling", "program": "dft", "known_error": "In our tests on 11 semiconductors with no atom heavier than tellurium, r²SCAN's split-off energies were typically 5% under the measured ones (in Carrier and Wei, arXiv:cond-mat/0403409), while its gaps are usually too narrow, and its spin splittings have had only one test against measurement (Sakano et al., arXiv:1205.3005)."}, "notes": ["The bands, and so the gap, were made self-consistent with spin–orbit coupling, with no atom moved.", "The crystal has an inversion, which with time reversal keeps every level twofold, so no band's spins are split.", "Coordinates of k are in the reciprocal axes of the conventional cell.", "The remaining notes are on the crystal's structure and ground state.", "With spin–orbit coupling a gap in r²SCAN is usually too narrow, so it needn't be nearer the real one than the gap without."], "structure": {"cell": {"a": 7.134, "c": 11.48}, "sites": [["Cr", "4b", 0, 0.5, 0.25], ["Ac", "4a", 0, 0, 0.25], ["Ac", "8h", 0.1757, 0.6757, 0], ["N", "4c", 0, 0, 0], ["N", "16l", 0.1369, 0.6369, 0.3411]], "relaxed_in": "r²SCAN", "starting_structure": "a calculated one from the Alexandria database"}, "values": {"r²SCAN_gap_without_the_coupling_eV": 0.61, "r²SCAN_gap_with_the_coupling_eV": 0.41, "valence_top_at": "Γ", "conduction_bottom_at": "near k = (0, 0, 0.52)", "valence_spin_splitting_meV": 0, "valence_spin_splitting_coefficient_α_eV_Å": 0, "conduction_spin_splitting_meV": 0, "conduction_spin_splitting_coefficient_α_eV_Å": 0}, "ground_state": {"method": "r²SCAN", "program": "dft", "energy_above_hull_meV_per_atom": 0, "magnetic_order": "none"}, "notes_on_the_results": {"notes": ["Without the coupling, neither edge is a threefold level that lies clear of the other bands, so no split-off energy is given.", "The remaining notes are on the crystal's structure and ground state.", "At its size, the gap in r²SCAN is typically 20 to 40% too narrow, by our tests, and can be under half the real one."]}, "run_times": {"this_property": ["r²SCAN+SOC single point with band energies (18 atoms, 75 k-points, with a search for the band edges over many further k-points): 7.7 min on 16 vCPUs (Intel Xeon)."]}}